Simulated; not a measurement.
{"formula": "Cs3Ce2AcSe6", "space_group": "C2/m", "property": "altermagnetism and spin splitting", "method": {"name": "r²SCAN+rVV10", "program": "dft", "known_error": "Its classing of a given order agreed with a second analysis for all 137 antiferromagnets in our tests, so it is as sure as the calculated order and structure."}, "notes": ["The values leave out spin–orbit coupling.", "The remaining notes are on the crystal's structure and ground state.", "r²SCAN leaves the 4f electron of trivalent Ce at the Fermi level, which can make an insulator a metal. A partly filled 4f shell has several states in r²SCAN, and a calculation can end in one that is up to 0.1 eV per atom above the lowest.", "r²SCAN+rVV10 can choose the wrong magnetic order, or give one to a crystal that really has none."], "caution": "The crystal's structure or ground state is in some doubt; see the notes after the results.", "values": {"is_altermagnet": false, "largest_spin_moment_within_a_sphere_μB": 1.02}, "structure": {"cell": {"a": 7.744, "b": 13.411, "c": 8.717, "beta": 107.23}, "sites": [["Cs", "2a", 0, 0, 0], ["Cs", "4g", 0, 0.3352, 0], ["Ce", "4h", 0, 0.1668, 0.5], ["Ac", "2d", 0, 0.5, 0.5], ["Se", "4i", 0.221, 0, 0.6933], ["Se", "8j", 0.2365, 0.3283, 0.6942]], "relaxed_in": "r²SCAN+rVV10", "starting_structure": "a calculated one from the Alexandria database"}, "ground_state": {"method": "r²SCAN+rVV10", "program": "dft", "energy_above_hull_meV_per_atom": 3, "magnetic_order": "antiferromagnetic"}, "notes_on_the_results": {"notes": ["In the calculated order, spins are opposed in all of the Ce–Ce pairs at 4.47 Å. The real crystal's pattern can be another.", "It isn't an altermagnet, since an inversion takes one spin's atoms to the other's, which makes the two spins' bands the same at every k-point. None of the orders that were searched is one.", "The remaining notes are on the crystal's structure and ground state.", "Beside the open 4f shell of trivalent Ce, the gap in r²SCAN+rVV10 usually opens at the 4f levels, and one of this size was typically a third of HSE06's in our tests."]}}